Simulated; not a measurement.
{"formula": "In2PaVO8", "space_group": "Cmmm", "property": "refractive index and optical absorption", "method": {"name": "r²SCAN by independent particles, moved to HSE06's gap, without excitons, local fields, phonons or spin–orbit coupling", "program": "dft", "known_error": "In our tests on 54 crystals with direct gaps over 1.2 eV, it missed the refractive index measured below the gap by 3% on average, while Abbe numbers were about a quarter too high, and absorption near the edge was often only half the measured."}, "notes": ["If p, d or f levels of Pa form a band edge, spin–orbit coupling mixes them, which can brighten a weak or forbidden transition, though not one that parity forbids. r²SCAN misplaces the f levels of Pa, so the transitions from or to them are unreliable.", "The onsets share the error of HSE06's gap. In our three tests on gaps that end in an empty f level, HSE06 without spin–orbit coupling lay 0 to 1.1 eV above the measured optical gap.", "The remaining notes are on the crystal's structure and ground state.", "Few compounds of Pa have been made, so a missing competing phase is likelier than usual.", "Where empty 5f levels set the gap, that in r²SCAN can be far narrower than a hybrid functional's, and we haven't tested it against measurement."], "caution": "Some of these results are doubtful; see the notes after them.", "values": {"refractive_index_at_long_wavelengths": 2.31, "electronic_permittivity": 5.34, "refractive_index_at_589_nm": 2.46, "refractive_index_at_589_nm_by_polarisation": {"along a": 2.53, "along b": 2.24, "along c": 2.59}, "birefringence_at_long_wavelengths": 0.284, "birefringence_at_589_nm": 0.351, "abbe_number": 10, "onset_of_direct_absorption_at_1_per_μm_eV": 3.19, "onset_above_band_gap_eV": 0.37, "onset_of_direct_absorption_at_10_per_μm_eV": 3.32, "direct_absorption_at_589_nm_per_μm": 0, "efficiency_of_an_ideal_solar_cell_0.5_μm_thick_by_direct_absorption_percent": 3.3}, "structure": {"cell": {"a": 6.772, "b": 6.866, "c": 6.498}, "sites": [["In", "4k", 0, 0, 0.2652], ["Pa", "2b", 0.5, 0, 0], ["V", "2c", 0.5, 0, 0.5], ["O", "4g", 0.1918, 0, 0], ["O", "4h", 0.2235, 0, 0.5], ["O", "8n", 0, 0.3173, 0.2805]], "relaxed_in": "r²SCAN", "starting_structure": "a calculated one from the Alexandria database"}, "ground_state": {"method": "r²SCAN", "program": "dft", "energy_above_hull_meV_per_atom": 97, "magnetic_order": "none"}, "notes_on_the_results": {"notes": ["Every transition is moved up by 1.07 eV, which makes the least direct gap 2.82 eV, as in HSE06. That is also its band gap.", "The transition across r²SCAN's least direct gap, at Γ, is forbidden or nearly so: its Kane energy 2|p|²/m is under 0.01 eV. The first transition at that point whose mean Kane energy is 1 eV or more lies 2.26 eV higher.", "Direct absorption that is under 1 per μm, but can still matter in a thick piece, begins at the least direct gap of 2.82 eV.", "The polarisations' onsets lie close together: their spread, from where one reaches 1 per μm to where all do, is 0.06 eV.", "Up to 10 eV, the mean ε₂, smoothed by 0.1 eV, has peaks of 7.0 at 4.2 eV and 5.4 at 7.4 eV.", "Sunlight (AM1.5G) offers 2.9 mA/cm² above the band gap of 2.82 eV, of which a film 500 nm thick on a mirror, with no reflection at its front, absorbs 1.5. With only the radiative loss of a perfect absorber with that gap, a film's efficiency would be 3.3%.", "Spin–orbit coupling, which is left out, narrows the least direct gap by 0.12 eV, and may move the onsets by as much. The Abbe number would be lower, with the edge so near to blue light."]}, "run_times": {"this_property": ["HSE06 single point (12 atoms, 64 k-points): 34 s on 16 vCPUs (Intel Xeon).", "r²SCAN single point with independent-particle optics (12 atoms, 96 k-points, 48-point k-mesh for the optics, 102 bands, k·p interpolation between the k-points): 54 s on 4 vCPUs (Intel Xeon).", "r²SCAN single point with independent-particle optics (12 atoms, 96 k-points, 1 k-point for the optics, 35 empty bands): 19 s on 4 vCPUs (Intel Xeon).", "Together these used 14 vCPU-minutes."]}}